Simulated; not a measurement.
{"formula": "Sc6Sb2AsSe3", "space_group": "C2/m", "property": "Mössbauer parameters", "of": {"nucleus": "121Sb"}, "method": {"name": "r²SCAN", "program": "dft", "known_error": "In our tests its isomer shifts missed 16 measured ones by 0.5 mm/s on average, and its quadrupole couplings missed 83 measured ones of various elements, three of them Sb's, by 10% in the median."}, "notes": ["The parameters are for atoms at rest. Velocities are for the γ ray of 37.13 keV. The coupling is eQVzz, for the ground level's tabulated quadrupole moment Q of −543 mb (Stone, IAEA, INDC(NDS)-0833, 2021).", "The isomer shift is against InSb, from the density at the nucleus by a straight line that is fitted to the measured shifts of 16 sites. In our tests that line put InSb itself at +0.47 mm/s, and not at zero. How well it ranks similar crystals hasn't been tested.", "Spin–orbit coupling is left out, which can move the gradients at and beside Sb. In our tests it moved some heavy elements' by next to nothing, and Bi's in Bi₂Se₃ by over half."], "caution": "Some of these results are doubtful; see the notes after them.", "structure": {"cell": {"a": 17.339, "b": 3.953, "c": 7.96, "beta": 103.2}, "sites": [["Sc", "4i", 0.1589, 0, 0.0715], ["Sc", "4i", 0.1606, 0, 0.5925], ["Sc", "4i", 0.4979, 0, 0.234], ["Sb", "4i", 0.3321, 0, 0.6642], ["As", "2a", 0, 0, 0], ["Se", "2c", 0, 0, 0.5], ["Se", "4i", 0.3322, 0, 0.1637]], "relaxed_in": "r²SCAN", "starting_structure": "a calculated one from the Alexandria database"}, "values": {"sites": {"Sb": {"isomer_shift_mm_per_s": 1.5, "quadrupole_coupling_mm_per_s": 0.41, "Vzz_1e21_V_per_m2": -0.94, "asymmetry": 0.15, "Vzz_axis": "at 45° to its shortest bond (to Sc)"}}}, "ground_state": {"method": "r²SCAN", "program": "dft", "energy_above_hull_meV_per_atom": 37, "magnetic_order": "none"}, "notes_on_the_results": {"notes": ["At Sb, a coarser mesh of k-points changes the quadrupole coupling by 0.02 mm/s.", "By Löwdin's projections, Sb's valence shell holds 1.58 s and 4.10 p electrons, of which the p orbital along the axis of Vzz holds 1.39 electrons, and the two across it 1.36 each on average. These counts move charge from anions to cations, so they compare only between sites with like neighbours, and to about 0.03 electron. In our tests an imbalance of under 0.2 electron followed the gradient poorly. In a few test crystals an s electron was worth about −19 mm/s of shift, and a p electron +1."]}, "run_times": {"this_property": ["r²SCAN single point with electric field gradients, 2 runs (12 atoms): 23 s (405 k-points) and 34 s (756 k-points) on 16 vCPUs (AMD EPYC).", "r²SCAN single point (12 atoms, 405 k-points): 32 s on 16 vCPUs (Intel Xeon).", "Together these used 24 vCPU-minutes."]}}